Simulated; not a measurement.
{"formula": "AuGe", "space_group": "P6_3/mmc", "property": "Mössbauer parameters", "of": {"nucleus": "197Au"}, "method": {"name": "r²SCAN", "program": "dft", "known_error": "Those of linear gold(I) were 11 to 38% too small, and those of square-planar gold(III) up to 1.9 mm/s off, most of all where the measured one is near zero."}, "notes": ["Spin–orbit coupling is left out, which can move the gradients at and beside Au. In our tests it moved some heavy elements' by next to nothing, and Bi's in Bi₂Se₃ by over half.", "The line was fitted to shifts from −1.47 to +2.45 mm/s, so one outside that range may be further off."], "caution": "The crystal's structure or ground state is in some doubt; see the notes after the results.", "values": {"sites": {"Au": {"isomer_shift_mm_per_s": null, "quadrupole_splitting_mm_per_s": -0.88, "Vzz_1e21_V_per_m2": -8.29, "asymmetry": 0, "Vzz_axis": "along c (towards a neighbouring Au)"}}}, "structure": {"cell": {"a": 4.03, "c": 5.584}, "sites": [["Au", "2a", 0, 0, 0], ["Ge", "2c", "1/3", "2/3", 0.25]], "relaxed_in": "r²SCAN", "starting_structure": "a calculated one from the Alexandria database"}, "ground_state": {"method": "r²SCAN", "program": "dft", "energy_above_hull_meV_per_atom": 116, "magnetic_order": "none"}, "notes_on_the_results": {"notes": ["The parameters are for atoms at rest. Velocities are for the γ ray of 77.3 keV. The splitting has the sign of eQVzz, for the ground level's tabulated quadrupole moment Q of +547 mb (Stone, IAEA, INDC(NDS)-0833, 2021).", "At Au the isomer shift comes out as +2.47 mm/s.", "By Löwdin's projections in the DFT code, Au's d orbitals hold 9.55 electrons, and dxy + dx²−y² − (dxz + dyz)/2 − dz² is 0.00, with z along the axis of Vzz. These counts move charge from anions to cations, so they compare only between sites with like neighbours, and to about 0.03 electron. A positive imbalance makes Vzz more positive, but uneven p orbitals, which aren't counted, often outweigh it.", "The isomer shift is against a source in Pt, from the density at the nucleus by a straight line that is fitted to the measured shifts of 12 sites. It misses those by nearly a fifth of their range, so the shift isn't given as a value.", "The remaining notes are on the crystal's structure and ground state.", "The crystal's relaxation began in space group Pnma with 8 atoms in the primitive cell, and ended within 0.03 Å of the higher symmetry of space group P6_3/mmc.", "Started from a learned potential's guess instead, DFT relaxes the crystal into another form, with space group Pnma and 20.47 Å³ per atom, which is 14 meV per atom lower, and which the energy above the hull doesn't count."]}, "run_times": {"this_property": ["r²SCAN single point with electric field gradients (4 atoms, 15,680 k-points): 89 s on 4 vCPUs (Intel Xeon).", "r²SCAN single point with electric field gradients on a coarser k-mesh as a check (4 atoms, 6,000 k-points): 29 s on 4 vCPUs (Intel Xeon).", "r²SCAN single point (4 atoms, 3,468 k-points): 17 s on 4 vCPUs (AMD EPYC).", "Together these used 9.0 vCPU-minutes."]}}